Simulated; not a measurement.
{"formula": "Zr6NiRu5", "space_group": "Immm", "property": "Mössbauer parameters", "of": {"nucleus": "99Ru"}, "method": {"name": "r²SCAN", "program": "dft", "known_error": "In our tests its isomer shifts missed 11 measured ones by 0.06 mm/s on average, of a range of 1.9."}, "notes": ["The parameters are for atoms at rest. Velocities are for the γ ray of 89.4 keV. The coupling is eQVzz, for the excited level's tabulated quadrupole moment Q of +231 mb (Stone, IAEA, INDC(NDS)-0833, 2021). A site's number counts its element's sites in the structure's order.", "The hyperfine field rests on the calculated magnetic order, leaves out its orbital and dipolar parts, which can be as large, and isn't given as a value. In our tests on two oxides, with parallel spins, it was 0.9 and 2.9 times the measured one.", "The isomer shift is against Ru metal, from the density at the nucleus by a straight line that is fitted to the measured shifts of 11 sites. Four of those are complex ions, which we calculated in salts of our own choice. We haven't compared this nucleus's calculated couplings with measured ones.", "The gradients are those of the magnetic state, whose order, uneven filling of the orbitals or slight distortion can give a site a gradient or an asymmetry that the structure's symmetry forbids.", "The remaining notes are on the crystal's structure and ground state.", "r²SCAN can give a metal moments that are too large, or that the real one lacks, and can choose the wrong order."], "values": {"sites": {"Ru1": {"isomer_shift_mm_per_s": 0.04, "quadrupole_coupling_mm_per_s": 0.11, "Vzz_1e21_V_per_m2": 1.39, "asymmetry": 0.13, "Vzz_axis": "along b", "contact_hyperfine_field_T": null}, "Ru2": {"isomer_shift_mm_per_s": 0.04, "quadrupole_coupling_mm_per_s": 0.05, "Vzz_1e21_V_per_m2": 0.65, "asymmetry": 0.54, "Vzz_axis": "along a", "contact_hyperfine_field_T": null}, "Ru3": {"isomer_shift_mm_per_s": -0.05, "quadrupole_coupling_mm_per_s": -0.02, "Vzz_1e21_V_per_m2": -0.197, "asymmetry": 0.16, "Vzz_axis": "along c", "contact_hyperfine_field_T": null}}, "mean_isomer_shift_mm_per_s": 0.0}, "structure": {"cell": {"a": 4.602, "b": 6.505, "c": 13.808}, "sites": [["Zr", "4g", 0, 0.249, 0], ["Zr", "8l", 0, 0.2507, 0.3339], ["Ni", "2b", 0, 0.5, 0.5], ["Ru", "2c", 0.5, 0.5, 0], ["Ru", "4i", 0, 0, 0.1666], ["Ru", "4j", 0.5, 0, 0.3335]], "relaxed_in": "r²SCAN", "starting_structure": "a calculated one from the Alexandria database"}, "ground_state": {"method": "r²SCAN", "program": "dft", "energy_above_hull_meV_per_atom": 40, "magnetic_order": "antiferromagnetic"}, "notes_on_the_results": {"notes": ["At Ru1 the calculation gives a contact hyperfine field of zero.", "At Ru2, a coarser mesh of k-points changes the quadrupole coupling by 0.01 mm/s.", "At Ru2 the calculation gives a contact hyperfine field of zero.", "At Ru3 the calculation gives a contact hyperfine field of size 4.1 T.", "By Löwdin's projections, Ru1's d orbitals hold 7.44 electrons, and dxy + dx²−y² − (dxz + dyz)/2 − dz² is 0.00, with z along the axis of Vzz; Ru2's d orbitals hold 7.43 electrons, and dxy + dx²−y² − (dxz + dyz)/2 − dz² is 0.00, with z along the axis of Vzz; Ru3's d orbitals hold 7.44 electrons, and dxy + dx²−y² − (dxz + dyz)/2 − dz² is −0.01, with z along the axis of Vzz. These counts move charge from anions to cations, so they compare only between sites with like neighbours, and to about 0.03 electron. A positive imbalance makes Vzz more positive, but uneven p orbitals, which aren't counted, often outweigh it."]}, "run_times": {"this_property": ["r²SCAN single point with electric field gradients, 2 runs (24 atoms, spin-polarised): 3.0 min (240 k-points) and 4.9 min (8×8×8 k-mesh) on 16 vCPUs (Intel Xeon).", "r²SCAN single point (24 atoms, 288 k-points, spin-polarised): 3.6 min on 16 vCPUs (Intel Xeon).", "Together these used 3.1 vCPU-hours."]}}